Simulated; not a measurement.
{"formula": "CdPtF6", "space_group": "R-3", "property": "dielectric response", "method": {"name": "r²SCAN perturbation theory, at 0 K", "program": "dft", "known_error": "In our tests against measurements, in r²SCAN, electronic permittivities under 5, in transition metals' compounds, were typically 10% off (4 crystals), and static ones under 20 were 4% off (85, mostly measured at room temperature)."}, "notes": ["The indices and the reflectance, at normal incidence, hold well below the gap and above the vibrations, and the polarisability is by Clausius and Mossotti's relation. A single permittivity is a mean over directions, and the single index and the reflectance follow from the mean electronic permittivity. The principal indices are listed lowest first, and the birefringence is their spread.", "Tensors have x along a and y in the plane of a and b, and a Born tensor is that of the atom at its site's listed position, with a row for each direction of the field.", "The listed frequencies are harmonic, at Γ and transverse, with each degenerate set given once. Stability away from Γ wasn't calculated.", "The values leave out spin–orbit coupling.", "The remaining notes are on the crystal's structure and ground state.", "In our tests on compounds of Rh, Ir, Pd, Pt or Au with oxygen or a halogen, the gap in r²SCAN was typically 30 to 50% narrower than HSE06's, which may itself be too wide.", "With spin–orbit coupling a gap in r²SCAN is usually too narrow, so it needn't be nearer the real one than the gap without."], "structure": {"cell": {"a": 5.105, "c": 14.668}, "sites": [["Cd", "3a", 0, 0, 0], ["Pt", "3b", 0, 0, 0.5], ["F", "18f", -0.0114, 0.3019, 0.578]], "relaxed_in": "r²SCAN", "starting_structure": "a measured one from the Crystallography Open Database"}, "values": {"static_permittivity": 5.15, "electronic_permittivity": 2.83, "ionic_permittivity": 2.32, "refractive_index": 1.68, "principal_refractive_indices": [1.668, 1.668, 1.712], "birefringence": 0.044, "reflectance_below_the_gap": 0.065, "electronic_polarisability_Å3_per_formula_unit": 9.98, "static_permittivity_tensor": [[4.93, 0, 0], [0, 4.93, 0], [0, 0, 5.59]], "electronic_permittivity_tensor": [[2.78, 0, 0], [0, 2.78, 0], [0, 0, 2.93]], "born_charges_e": [{"site": "Cd", "mean": 2.68, "tensor": [[2.56, -0.36, 0], [0.36, 2.56, 0], [0, 0, 2.92]]}, {"site": "Pt", "mean": 3.14, "tensor": [[3.11, 0.4, 0], [-0.4, 3.11, 0], [0, 0, 3.2]]}, {"site": "F", "mean": -0.97, "tensor": [[-0.58, 0.24, 0.21], [0.25, -1.32, -0.77], [0.22, -0.73, -1.02]]}], "infrared_active_frequencies_cm-1": [132, 136, 216, 253, 314, 324, 559, 565], "permittivity_that_each_adds": [0.85, 0.57, 0.0, 0.02, 0.05, 0.14, 0.43, 0.25], "other_optical_frequencies_cm-1": [119, 192, 238, 242, 579, 612], "highest_polar_longitudinal_frequency_cm-1": 636}, "ground_state": {"method": "r²SCAN", "program": "dft", "energy_above_hull_meV_per_atom": 0, "magnetic_order": "none"}, "notes_on_the_results": {"notes": ["Of the 2.32 that the ions add to the mean permittivity, 0.85 comes from the vibration at 132 cm⁻¹ (kinetic energy 65% Cd, 18% Pt and 17% F), 0.57 from that at 136 cm⁻¹ (62% Cd, 26% F and 12% Pt) and 0.43 from that at 559 cm⁻¹ (84% F and 16% Pt). The polar vibrations' mean frequency, weighted by what each adds and taken over inverse squares, is 166 cm⁻¹.", "The lowest optical vibration's kinetic energy is 100% F, and the highest one's 100% F.", "The structure's symmetry forbids piezoelectricity."]}, "run_times": {"this_property": ["r²SCAN DFPT Γ-point phonons, permittivity and Born charges with their ground state (8 atoms, 162 k-points, further k-points of its own for the field's response): 31 s on 16 vCPUs (Intel Xeon)."]}}